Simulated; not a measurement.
{"formula": "NiRhTaO6", "space_group": "P4_2nm", "property": "piezoelectric response", "method": {"name": "r²SCAN+U (U = 2.4 eV on Ni), from the Berry phases and stresses of strained cells, the Born charges and the vibrations at Γ, at 0 K, with those charges from Berry phases, and with the electronic permittivity in HSE06, in its magnetic order", "program": "dft", "known_error": "In our tests of r²SCAN on three crystals like wurtzite, d₃₃ was 2 to 20% from the measured one, and a soft crystal's coefficients, or those whose electrons' and atoms' parts largely cancel, can be much further off; none of those tests was on a magnet."}, "notes": ["Perturbation theory here doesn't take r²SCAN with spin, so the electronic permittivity, on which k² and g rest in part, is HSE06's. In our tests HSE06's electronic permittivity was 5% below the measured one in MnO, and 7 to 25% below PBEsol+U's in four oxides.", "The coefficients are the independent ones of one domain, in Voigt's notation, with x along a and y in the plane of a and b. e is for a held strain, and d for a free crystal. Both change sign in the inverted crystal.", "The values leave out spin–orbit coupling.", "The remaining notes are on the crystal's structure and ground state.", "The magnetic orders were compared without spin–orbit coupling, which is strong on Rh, and can change which is lowest.", "r²SCAN+U can choose the wrong magnetic order, or give one to a crystal that really has none."], "caution": "The crystal's structure or ground state is in some doubt; see the notes after the results.", "structure": {"cell": {"a": 4.615, "c": 9.118}, "sites": [["Ni", "2a", 0, 0, 0], ["Rh", "2a", 0, 0, 0.3345], ["Ta", "2a", 0, 0, 0.6662], ["O", "4c", 0.1942, 0.1942, 0.5011], ["O", "4c", 0.1971, 0.1971, 0.1715], ["O", "4c", 0.207, 0.207, 0.8279]], "relaxed_in": "r²SCAN+U (U = 2.4 eV on Ni)", "starting_structure": "a calculated one from the Alexandria database"}, "values": {"largest_longitudinal_e_C_per_m2": 0.6, "largest_longitudinal_d_pC_per_N": 5.7, "largest_shear_d_pC_per_N": 8.4, "size_of_hydrostatic_d_pC_per_N": 4.2, "largest_longitudinal_g_mV_m_per_N": 15.2, "largest_thickness_coupling_k2_percent": 0.3, "largest_shear_thickness_coupling_k2_percent": 1.7, "largest_clamped_film_e31f_C_per_m2": 1.54, "largest_harvesting_figure_GPa": 6.4, "e_C_per_m2": {"e15": 0.07, "e31": 1.27, "e33": -0.6}, "d_pC_per_N": {"d15": 0.7, "d31": 5.0, "d33": -5.7}, "elastic_constants_GPa": {"C11": 255, "C12": 179, "C13": 155, "C33": 372, "C44": 102, "C66": 190}}, "ground_state": {"method": "r²SCAN+U", "program": "dft", "energy_above_hull_meV_per_atom": 77, "magnetic_order": "antiferromagnetic"}, "notes_on_the_results": {"notes": ["The longitudinal e is largest in size along c, at −0.60 C/m². Of that, +0.17 comes from the electrons with the atoms held, and −0.77 from the atoms' shifts, to which the vibration at 166 cm⁻¹ (57% Ta, 21% O and 14% Rh, by kinetic energy) gives −0.61.", "A plate's most nearly longitudinal thickness vibration has a coupling k² of up to 0.3%, with the plate's normal along c. Along it, the static permittivity with the cell held is 41.0, and the stiffness against stretching is 372 GPa. A shear thickness vibration's k² is up to 1.7%, with the normal along (x, y, z) = (0.61, 0.00, 0.80). Its motion is along (x, y, z) = (0.84, 0.00, −0.54), with an e of 0.73 C/m² in size and a stiffness at zero field of 78.9 GPa. The static permittivity along that normal is 44.0.", "In a film that its substrate holds in the plane, the transverse coefficient e₃₁,f, which is the charge on its faces for a stretch in the plane, is up to 1.54 C/m² in size, with the film's normal along (x, y, z) = (0.21, 0.21, 0.95). With that normal, e₃₁,f is +1.54 C/m² for a stretch along (x, y, z) = (0.71, −0.71, 0.00), against +1.14 for one across that. Of the +1.54, −0.26 comes from the electrons with the atoms held, and +1.80 from the atoms' shifts, to which the vibration at 166 cm⁻¹ (57% Ta, 21% O and 14% Rh, by kinetic energy) gives +1.70. The harvesting figure e₃₁,f²/ε is up to 6.4 GPa, with the normal along (x, y, z) = (0.17, 0.17, 0.97), where e₃₁,f is 1.53 C/m² in size and the film's relative permittivity is 41.7.", "In size, the largest longitudinal d is 5.7 pC/N, along c. The largest voltage coefficient g of a plate with electrodes on its faces, which is d over the free crystal's permittivity, both along its normal, is 15.2 mV m/N, along c. The largest shear coefficient of any cut is 8.4 pC/N in size, with the field along any direction 35° from c, and the shear in a plane that contains the field. The hydrostatic coefficient, which is the polarisation that an equal pressure on all sides gives, is 4.2 pC/N in size. For a field along the polar axis, in whichever sense gives the larger result, the least of the three principal strain coefficients is −5.0 pC/N.", "For comparison, the crystal was relaxed again and calculated wholly in PBEsol, with a U of 6.2 eV on Ni and 3.5 eV on Rh. Its volume there is 0.2% larger. Its gap on the k-mesh is then 0.36 eV. That gives a largest longitudinal e of 0.82 C/m² and d of 5.9 pC/N. That relaxation, and any run in PBEsol with phonons or Berry phases, count in this record's times, but not in its values.", "The remaining notes are on the crystal's structure and ground state.", "The crystal has moments on Rh, which has no U, and in our tests on such compounds the gap in r²SCAN+U was typically a third of HSE06's."]}, "run_times": {"this_property": ["r²SCAN+U finite-difference Γ-point phonons with their ground state (36 atoms, 100 k-points, spin-polarised): 47 min on 16 vCPUs (Intel Xeon).", "r²SCAN+U single point with Berry-phase polarisation, 27 runs (36 atoms, spin-polarised): from 32 s (7×7×7 k-mesh) to 5.7 min (6×6×6 k-mesh) on 16 vCPUs, summing to 71 min.", "HSE06 single point (36 atoms, 32 k-points, spin-polarised): 5.4 min on 16 vCPUs (AMD EPYC).", "HSE06 DFPT permittivity and Born charges with their ground state (36 atoms, 32 k-points, further k-points of its own for the field's response, spin-polarised): 22 min on 32 vCPUs (Intel Xeon).", "PBEsol+U single point, 6 runs (36 atoms, 32 k-points, spin-polarised): 25 to 49 s each on 4 vCPUs (AMD EPYC), summing to 3.6 min.", "PBEsol+U single point, 2 runs (36 atoms, spin-polarised): 21 s (128 k-points) and 22 s (100 k-points) on 16 vCPUs (AMD EPYC).", "PBEsol+U search for the lowest filling of the orbitals (36 atoms, 9 k-points, spin-polarised, light settings): 60 s on 4 vCPUs (AMD EPYC).", "PBEsol+U relaxation (36 atoms, 75 k-points, spin-polarised, 8 steps): 37 s on 16 vCPUs (AMD EPYC).", "PBEsol+U single point with band energies, 2 runs (36 atoms, 100 k-points, spin-polarised): 42 s (bands at 9 k-points) and 43 s (bands at 39 k-points) on 16 vCPUs.", "PBEsol+U DFPT Γ-point phonons, permittivity and Born charges with their ground state (36 atoms, 100 k-points, further k-points of its own for the field's response, spin-polarised): 7.8 min on 16 vCPUs (AMD EPYC).", "PBEsol+U single point with Berry-phase polarisation, 5 runs (36 atoms, 7×7×7 k-mesh, spin-polarised): 51 s to 2.4 min each on 16 vCPUs, summing to 8.4 min.", "Together these used 50 vCPU-hours."]}}